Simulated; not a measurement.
{"series": "Os adatoms on Si(111), with different endings", "what_changes": "the surface's ending", "about": "These values are gathered from the members' own records, and the series may have further members that aren't given here. A pair of members is compared in the methods that have both. The methods disagree on it if two put it in opposite orders, each by more than any stated margin, and it's otherwise too close to tell if one is within that margin. Signs are counted likewise. A percentage is null where the mean size is within the margin. Agreement between methods doesn't show that they're right.", "quantities": [{"quantity": "adsorption energy, in eV", "methods_and_checks": ["Plane-wave PAW in the DFT code. Sites and paths were searched on a learned potential that was corrected to each member's first method, and were converged in every semilocal one, while any hybrid's values are single points. An adsorption energy is from the clean slab and the free atom, and is negative where the atom binds. Against 26 measured adsorption energies of metal atoms, nearly all on metals, r²SCAN+rVV10's median error is 26% (0.53 eV; always guessing the measured median gives 15%), and it binds too strongly in 21. That misses our mark of 10%."], "members": [{"member": "Si(111), with one Cl on each top Si atom", "note": "Its own record lists a doubt, and the adatom is only metastable on the surface. A rearranged structure has an adsorption energy of -5.78 eV in r²SCAN+rVV10.", "r²SCAN+rVV10": -5.097, "rev-vdW-DF2": -5.329, "PBEsol": -6.308, "HSE06+D3(BJ)": -4.533}, {"member": "Si(111), with one F on each top Si atom", "note": "Its own record lists a doubt, and the adatom is only metastable on the surface. A rearranged structure has an adsorption energy of -6.58 eV in r²SCAN+rVV10.", "r²SCAN+rVV10": -5.399, "rev-vdW-DF2": -5.628, "HSE06+D3(BJ)": -4.785}, {"member": "Si(111), with one H on each top Si atom", "note": "Its own record lists a doubt, and the adatom is only metastable on the surface. Its lowest site has opened a bond of the surface's caps.", "r²SCAN+rVV10": -5.452, "rev-vdW-DF2": -5.693, "PBEsol": -6.769, "HSE06+D3(BJ)": -5.005}], "agreement": {"margin": 0.02, "all methods": {"on_each_member's_sign": {"agree": 3, "disagree": 0}, "on_each_pair's_order": {"agree": 3, "disagree": 0}}, "rev-vdW-DF2 against r²SCAN+rVV10": {"on_each_member's_sign": {"agree": 3, "disagree": 0}, "on_each_pair's_order": {"agree": 3, "disagree": 0}, "mean_difference": -0.234, "mean_absolute_difference_as_percent_of_the_mean_size": 4.4, "mean_absolute_difference_in_changes_between_members_as_percent_of_their_mean_size": 3.4}, "HSE06+D3(BJ) against r²SCAN+rVV10": {"on_each_member's_sign": {"agree": 3, "disagree": 0}, "on_each_pair's_order": {"agree": 3, "disagree": 0}, "mean_difference": 0.542, "mean_absolute_difference_as_percent_of_the_mean_size": 10.2, "mean_absolute_difference_in_changes_between_members_as_percent_of_their_mean_size": 47.0}, "PBEsol against r²SCAN+rVV10": {"on_each_member's_sign": {"agree": 2, "disagree": 0}, "on_each_pair's_order": {"agree": 1, "disagree": 0}, "mean_difference": -1.26, "mean_absolute_difference_as_percent_of_the_mean_size": 24.0, "mean_absolute_difference_in_changes_between_members_as_percent_of_their_mean_size": 29.9}}}]}